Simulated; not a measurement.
{"material": "amorphous SiO₂/largely crystalline HfO₂ with an oxide layer of 50% Ce and 50% Ga", "family": "dipole layers between amorphous silica and largely crystalline hafnia", "design": {"dopant": "Ce", "codopant": "Ga", "share": 50}, "added_cations_1e14_per_cm2": {"Ce": 3.63, "Ga": 3.63}, "method": "Learned potentials made this structure. NEP89 quenched the two films, and PET-MAD relaxed them, and then, with every mass set to 25 u, melted the middle of the stack at 5000 K, held it at 3200 K for 4.5 ps, cooled it to 1400 K in 9 ps and then to 100 K, and relaxed it. r²SCAN at 500 eV (PAW, Γ point, dipole correction) then relaxed it for up to 12 steps, towards 0.12 eV/Å. Atoms tagged 0 stayed where the potentials put them, and those tagged 2 moved as one body. The undoped stacks' and crystalline oxides' values were calculated beforehand in the DFT code, with the same PAW files. A threshold shift is the vacuum step of a blank, which is the same stack with a layer of HfO₂, less this stack's.", "check_against_measurements": "This method missed its check: for six elements, differences between mean shifts were 0.32 V off, where 0.25 was allowed and predicting no change gives 0.44. That supports a large change's direction, and not its size. The other quantities are unchecked. No measured shift was compared for Ce. No measured shift was compared for Ga.", "limits": "There is no silicon channel, gate metal or fixed charge, and the layer was put at the interface by hand. The potentials have no explicit long-range electrostatics. PET-MAD's energies favour large dipoles more than r²SCAN's do, so it probably exaggerates differences between layers. The slab's free faces can set its gap. The melt's height is fixed by an assumed volume for each oxide, which the added thickness mostly repeats.", "note": "This is one small glass. Its step scatters from glass to glass by 0.6 to 1.2 V, depending on the layer, so only the mean of many is a prediction. A state's shares are as the DFT code divides it among the atoms, and another division would give other shares.", "zero_of_the_shifts": "The blank only adds HfO₂ to HfO₂, which should shift nothing, yet its vacuum step lies 0.26 ± 0.05 V from that of the stack with no layer, for an unknown cause. So the zero of these shifts is unsure by about that much, and those from the blank were mostly more negative than the measured ones. This layer's mean shift is negative from the blank and positive from the stack with no layer, so the calculation doesn't show which way it moves a threshold.", "threshold_shift_of_all_cells_V": {"mean": -0.253, "standard_error": 0.059, "cells": 126, "mean_from_the_stack_with_no_layer": 0.024}, "r2SCAN": {"vacuum_step_hafnia_less_silica_eV": -0.961, "slab_gap_eV": 1.27, "highest_filled_state_shares": {"O": 0.93, "Si": 0.0, "Hf": 0.05, "Ga": 0.01, "Ce": 0.01}, "lowest_empty_state_shares": {"O": 0.04, "Si": 0.0, "Hf": 0.0, "Ga": 0.0, "Ce": 0.96}, "threshold_shift_V": -0.422, "largest_force_left_eV_per_angstrom": 0.095, "dopants": {"Ce": {"effective_coordination_number": 5.42, "oxygen_bond_angstrom": 2.263, "share_of_its_oxygens_on_Si": 0.18, "share_of_its_oxygens_on_Hf": 0.65}, "Ga": {"effective_coordination_number": 3.93, "oxygen_bond_angstrom": 1.842, "share_of_its_oxygens_on_Si": 0.46, "share_of_its_oxygens_on_Hf": 0.38}}, "Si_O_Si_bridges": 43, "oxygens_on_one_Si": 10, "O_O_bonds": 0}, "structure_from_the_learned_potentials": {"cell_angstrom": [10.5, 10.5, 29.0], "elements": "O O O O O O O O Si O Si O O O Si O Si O O Si O Si O O Si Si Si O O O Si O O O Si O Si O O O Si O O O O O O O O Si Si Si Si O Si O O O O Si O O Si O Si O Si O O O Si Si Hf O O Hf Hf O O O O Hf O O O O O Hf O Hf O O O O Hf O O Hf O Hf O Hf O O O O O O Hf O O O O Hf Hf Hf O Hf O O Hf O O O Hf O Hf O O O Hf Hf O O Hf O Hf O O O Hf O Hf O O Ga O Ce Ga O Ce O O O Ga O O O Ce Ce Ga O O O O O", "tags": "0010101011011011001010000001111001010101011010001010001011110011101010112121222212122121111211212112121222112222121121221121221221221121111212111111111111111111111111", "positions_angstrom": [[5.346, 7.885, 5.539], [6.791, 5.822, 5.939], [9.945, 1.396, 15.145], [0.037, 2.566, 6.755], [6.003, 5.775, 12.18], [3.437, 4.273, 8.174], [8.75, 3.97, 15.111], [1.665, 0.792, 5.786], [3.699, 8.53, 11.431], [8.54, 10.342, 10.379], [1.586, 2.216, 6.549], [7.246, 5.185, 9.854], [0.242, 9.121, 11.005], [2.336, 8.826, 7.285], [10.338, 0.02, 14.321], [1.714, 3.191, 10.047], [7.77, 0.373, 6.387], [4.191, 5.452, 5.915], [6.437, 3.277, 11.284], [1.474, 7.513, 7.761], [6.148, 0.836, 10.253], [8.383, 5.905, 6.209], [7.542, 0.557, 7.983], [5.347, 9.317, 7.735], [9.937, 8.491, 5.999], [5.214, 8.133, 8.85], [2.143, 9.734, 5.924], [4.93, 10.463, 16.654], [4.932, 8.178, 12.412], [4.056, 8.049, 9.914], [9.795, 10.399, 11.39], [5.153, 6.782, 7.934], [8.458, 3.424, 8.074], [2.137, 2.168, 12.52], [2.932, 2.97, 8.988], [3.324, 10.08, 11.408], [5.375, 6.476, 6.337], [6.7, 7.372, 14.264], [8.534, 5.994, 7.834], [2.356, 7.676, 11.795], [9.028, 3.075, 6.576], [4.848, 1.763, 12.462], [9.86, 4.766, 9.822], [8.937, 9.77, 6.088], [0.064, 6.534, 11.616], [9.098, 7.178, 5.462], [3.725, 9.862, 5.483], [1.899, 6.135, 6.982], [9.364, 10.335, 12.979], [8.52, 4.809, 8.944], [5.501, 6.902, 13.267], [2.922, 4.879, 6.743], [5.168, 9.394, 6.106], [10.449, 7.977, 7.453], [4.869, 1.674, 14.11], [0.84, 8.941, 5.22], [6.605, 8.77, 9.589], [0.064, 1.332, 11.117], [6.73, 2.066, 17.976], [1.082, 2.574, 11.411], [6.382, 10.398, 5.673], [2.355, 1.893, 7.935], [0.999, 7.693, 10.911], [4.204, 2.503, 9.911], [5.384, 2.076, 10.958], [8.192, 1.866, 5.879], [7.184, 10.341, 9.48], [2.261, 3.598, 5.951], [1.416, 7.302, 9.378], [8.988, 4.465, 5.724], [9.921, 5.076, 11.393], [6.978, 4.784, 11.405], [3.964, 2.267, 23.355], [1.069, 3.628, 16.193], [2.674, 4.02, 23.725], [5.387, 7.287, 18.54], [1.298, 4.019, 22.255], [0.176, 9.269, 21.959], [7.956, 5.762, 21.765], [7.95, 9.264, 21.764], [6.722, 7.43, 20.164], [3.96, 9.267, 23.356], [9.731, 6.442, 15.076], [5.429, 5.768, 21.958], [5.114, 7.517, 23.776], [6.831, 3.919, 19.958], [2.702, 9.267, 21.773], [2.546, 5.982, 19.624], [8.093, 7.859, 16.631], [0.267, 4.022, 18.205], [1.003, 2.092, 18.322], [7.92, 7.516, 23.717], [3.494, 0.173, 18.942], [4.396, 5.457, 19.012], [1.297, 7.52, 22.257], [9.188, 2.538, 17.584], [2.669, 0.517, 23.727], [2.102, 9.303, 19.561], [6.42, 9.189, 18.359], [3.966, 5.767, 23.353], [6.803, 0.54, 20.15], [6.549, 4.019, 22.25], [10.203, 9.48, 15.604], [10.361, 7.52, 23.78], [5.116, 4.018, 23.778], [2.672, 7.52, 23.729], [4.266, 6.267, 14.07], [1.729, 4.035, 19.978], [9.209, 9.267, 23.348], [2.706, 5.771, 21.772], [0.178, 2.27, 21.959], [5.425, 9.269, 21.96], [4.715, 2.299, 19.521], [9.21, 2.268, 23.349], [7.772, 2.358, 15.981], [10.364, 0.697, 17.206], [5.112, 0.518, 23.78], [2.672, 2.122, 19.548], [7.919, 0.52, 23.713], [10.359, 0.518, 23.777], [5.412, 0.562, 18.572], [8.468, 4.922, 12.1], [7.922, 4.021, 23.726], [9.151, 7.585, 19.334], [6.542, 0.519, 22.248], [7.952, 2.276, 21.765], [8.065, 9.197, 19.646], [0.181, 5.77, 21.964], [10.363, 4.017, 23.779], [1.441, 0.569, 20.258], [1.295, 0.519, 22.255], [9.21, 5.766, 23.351], [9.403, 3.964, 19.769], [1.778, 6.132, 15.405], [6.544, 7.519, 22.247], [1.344, 7.515, 20.221], [8.263, 5.76, 19.518], [9.295, 5.439, 17.636], [1.967, 0.906, 16.316], [2.704, 2.265, 21.773], [5.472, 3.844, 18.293], [5.426, 2.269, 21.96], [8.185, 2.234, 19.514], [0.773, 9.427, 18.039], [2.555, 8.491, 16.018], [2.671, 2.63, 16.185], [3.93, 2.749, 14.855], [0.341, 4.736, 14.587], [3.23, 10.163, 15.891], [5.062, 7.312, 16.569], [7.661, 5.804, 15.942], [9.138, 0.359, 19.056], [6.381, 1.542, 14.674], [0.33, 3.915, 12.106], [2.68, 0.463, 12.835], [6.43, 3.925, 16.399], [1.342, 5.826, 18.07], [3.989, 0.231, 14.215], [6.797, 9.28, 15.857], [0.302, 7.576, 16.696], [3.475, 6.974, 15.518], [6.764, 5.76, 18.143], [3.496, 3.198, 17.704], [8.054, 0.301, 16.498], [1.31, 10.247, 13.754], [3.587, 7.872, 19.167]]}, "structure_after_r2SCAN": {"cell_angstrom": [10.5, 10.5, 29.0], "elements": "O O O O O O O O Si O Si O O O Si O Si O O Si O Si O O Si Si Si O O O Si O O O Si O Si O O O Si O O O O O O O O Si Si Si Si O Si O O O O Si O O Si O Si O Si O O O Si Si Hf O O Hf Hf O O O O Hf O O O O O Hf O Hf O O O O Hf O O Hf O Hf O Hf O O O O O O Hf O O O O Hf Hf Hf O Hf O O Hf O O O Hf O Hf O O O Hf Hf O O Hf O Hf O O O Hf O Hf O O Ga O Ce Ga O Ce O O O Ga O O O Ce Ce Ga O O O O O", "tags": "0010101011011011001010000001111001010101011010001010001011110011101010112121222212122121111211212112121222112222121121221121221221221121111212111111111111111111111111", "positions_angstrom": [[5.346, 7.885, 5.539], [6.791, 5.822, 5.939], [9.974, 1.149, 15.075], [0.037, 2.566, 6.755], [5.924, 5.688, 12.04], [3.437, 4.273, 8.174], [8.757, 3.668, 14.978], [1.665, 0.792, 5.786], [3.688, 8.506, 11.403], [8.532, 10.326, 10.332], [1.586, 2.216, 6.549], [7.222, 5.141, 9.818], [0.241, 9.088, 10.889], [2.336, 8.826, 7.285], [10.362, -0.197, 14.206], [1.716, 3.17, 10.053], [7.77, 0.373, 6.387], [4.191, 5.452, 5.915], [6.469, 3.188, 11.251], [1.474, 7.513, 7.761], [6.114, 0.775, 10.205], [8.383, 5.905, 6.209], [7.542, 0.557, 7.983], [5.347, 9.317, 7.735], [9.937, 8.491, 5.999], [5.214, 8.133, 8.85], [2.143, 9.734, 5.924], [4.984, 10.175, 16.495], [4.902, 8.113, 12.402], [4.054, 8.01, 9.9], [9.792, 10.341, 11.321], [5.153, 6.782, 7.934], [8.458, 3.424, 8.074], [2.075, 2.14, 12.548], [2.932, 2.97, 8.988], [3.347, 10.062, 11.326], [5.375, 6.476, 6.337], [6.674, 7.153, 14.156], [8.534, 5.994, 7.834], [2.337, 7.676, 11.781], [9.028, 3.075, 6.576], [4.833, 1.692, 12.405], [9.857, 4.771, 9.813], [8.937, 9.77, 6.088], [0.058, 6.513, 11.605], [9.098, 7.178, 5.462], [3.725, 9.862, 5.483], [1.899, 6.135, 6.982], [9.342, 10.189, 12.897], [8.52, 4.809, 8.944], [5.442, 6.767, 13.163], [2.922, 4.879, 6.743], [5.168, 9.394, 6.106], [10.449, 7.977, 7.453], [4.91, 1.473, 14.032], [0.84, 8.941, 5.22], [6.615, 8.735, 9.573], [0.054, 1.288, 11.09], [6.756, 1.734, 17.831], [1.06, 2.533, 11.388], [6.382, 10.398, 5.673], [2.355, 1.893, 7.935], [0.995, 7.661, 10.882], [4.204, 2.491, 9.893], [5.382, 2.019, 10.914], [8.192, 1.866, 5.879], [7.176, 10.309, 9.447], [2.261, 3.598, 5.951], [1.425, 7.248, 9.365], [8.988, 4.465, 5.724], [9.895, 5.071, 11.382], [6.961, 4.708, 11.35], [4.001, 1.928, 23.201], [1.104, 3.335, 16.089], [2.712, 3.681, 23.571], [5.41, 6.97, 18.395], [1.335, 3.68, 22.101], [0.213, 8.931, 21.805], [7.993, 5.424, 21.61], [7.987, 8.925, 21.61], [6.754, 7.107, 20.008], [3.998, 8.928, 23.202], [9.729, 6.14, 14.938], [5.466, 5.429, 21.803], [5.152, 7.178, 23.622], [6.852, 3.595, 19.806], [2.739, 8.929, 21.618], [2.576, 5.651, 19.475], [8.131, 7.565, 16.477], [0.291, 3.713, 18.102], [1.032, 1.784, 18.196], [7.957, 7.177, 23.563], [3.522, -0.154, 18.773], [4.44, 5.145, 18.886], [1.334, 7.181, 22.103], [9.212, 2.235, 17.471], [2.706, 0.179, 23.573], [2.14, 8.97, 19.417], [6.453, 8.865, 18.192], [4.003, 5.428, 23.199], [6.83, 0.202, 19.997], [6.586, 3.68, 22.096], [10.251, 9.203, 15.433], [10.398, 7.181, 23.626], [5.154, 3.679, 23.624], [2.709, 7.181, 23.574], [4.214, 6.077, 13.922], [1.752, 3.707, 19.839], [9.246, 8.928, 23.194], [2.743, 5.432, 21.618], [0.216, 1.931, 21.805], [5.462, 8.931, 21.806], [4.75, 1.965, 19.382], [9.248, 1.93, 23.195], [7.81, 2.052, 15.869], [10.416, 0.401, 17.102], [5.149, 0.18, 23.626], [2.713, 1.787, 19.419], [7.956, 0.181, 23.559], [10.396, 0.18, 23.623], [5.444, 0.235, 18.434], [8.435, 4.896, 12.071], [7.959, 3.682, 23.572], [9.177, 7.266, 19.171], [6.579, 0.18, 22.094], [7.99, 1.938, 21.611], [8.09, 8.87, 19.497], [0.218, 5.432, 21.81], [10.4, 3.678, 23.625], [1.476, 0.231, 20.099], [1.333, 0.18, 22.101], [9.248, 5.428, 23.197], [9.418, 3.654, 19.647], [1.76, 5.879, 15.317], [6.582, 7.18, 22.093], [1.376, 7.186, 20.065], [8.282, 5.444, 19.374], [9.309, 5.113, 17.477], [2.005, 0.631, 16.181], [2.741, 1.926, 21.619], [5.487, 3.527, 18.161], [5.463, 1.931, 21.805], [8.204, 1.915, 19.378], [0.795, 9.101, 17.886], [2.582, 8.251, 15.871], [2.7, 2.354, 16.09], [4.005, 2.543, 14.82], [0.341, 4.424, 14.505], [3.278, 9.907, 15.755], [5.069, 6.983, 16.432], [7.654, 5.501, 15.809], [9.164, 0.034, 18.911], [6.428, 1.265, 14.546], [0.277, 3.864, 12.059], [2.673, 0.424, 12.752], [6.463, 3.614, 16.28], [1.355, 5.509, 17.932], [3.995, 0.062, 14.089], [6.83, 9.001, 15.69], [0.29, 7.292, 16.551], [3.46, 6.709, 15.423], [6.794, 5.456, 17.989], [3.512, 2.92, 17.608], [8.099, -0.009, 16.353], [1.311, 10.09, 13.573], [3.603, 7.54, 18.996]]}, "run_times": ["melt and quench of 2 cells with the learned potential PET-MAD, 64 runs (166 atoms): 2,570 to 5,156 s each on 4 vCPUs (AMD EPYC, Intel Xeon).", "r²SCAN relaxation, 128 runs (166 atoms): 388 to 4,850 s each on 16 vCPUs (AMD EPYC, Intel Xeon).", "HSE06 single point, 4 runs (166 atoms): 879 to 1,239 s each on 16 vCPUs (AMD EPYC, Intel Xeon)."]}